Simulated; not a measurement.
{"formula": "Rh2Zn3", "space_group": "P4/m", "property": "electric field gradients and quadrupole couplings", "method": {"name": "r²SCAN", "program": "dft", "known_error": "In our tests on 74 crystals, 83 quadrupole couplings of various elements lay typically 10% from the measured ones, and within 25% four times in five, though small ones can be far off."}, "notes": ["The gradients are for atoms at rest. Vzz is the tensor's principal value of largest size. A coupling is the size of eQVzz/h, for the isotope's tabulated quadrupole moment Q (Stone, IAEA, INDC(NDS)-0833, 2021). A site's number counts its element's sites in the structure's order."], "caution": "Some of these results are doubtful; see the notes after them.", "structure": {"cell": {"a": 6.556, "c": 3.132}, "sites": [["Rh", "4j", 0.1991, 0.3786, 0], ["Zn", "1a", 0, 0, 0], ["Zn", "1d", 0.5, 0.5, 0.5], ["Zn", "4k", 0.1012, 0.6801, 0.5]], "relaxed_in": "r²SCAN", "starting_structure": "a calculated one from the Alexandria database"}, "values": {"sites": {"Rh": {"Vzz_1e21_V_per_m2": -2.6, "asymmetry": 0.04}, "Zn1": {"Vzz_1e21_V_per_m2": 7.51, "asymmetry": 0.0, "Vzz_axis": "along c", "isotope": "67Zn", "quadrupole_coupling_size_MHz": 22.1, "highest_NQR_line_MHz": 6.64}, "Zn2": {"Vzz_1e21_V_per_m2": 0.37, "asymmetry": 0.0, "Vzz_axis": "along c", "isotope": "67Zn", "quadrupole_coupling_size_MHz": 1.1, "highest_NQR_line_MHz": 0.329}, "Zn3": {"Vzz_1e21_V_per_m2": 3.33, "asymmetry": 0.47, "Vzz_axis": "at right angles to c", "isotope": "67Zn", "quadrupole_coupling_size_MHz": 9.83, "highest_NQR_line_MHz": 2.83}}}, "ground_state": {"method": "r²SCAN", "program": "dft", "energy_above_hull_meV_per_atom": 8, "magnetic_order": "none"}, "notes_on_the_results": {"notes": ["At Rh, a coarser mesh of k-points may change the gradient by up to a quarter, or by 0.04 × 10²¹ V/m² where it is small."]}, "run_times": {"this_property": ["r²SCAN single point with electric field gradients, 2 runs (10 atoms): 15 s (1,372 k-points) and 21 s (2,916 k-points) on 16 vCPUs (AMD EPYC)."]}}